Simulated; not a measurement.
{"formula": "Sc3InSn2", "space_group": "C2/c", "property": "Mössbauer parameters", "of": {"nucleus": "119Sn"}, "method": {"name": "r²SCAN", "program": "dft", "known_error": "In our tests its isomer shifts missed 27 measured ones by 0.12 mm/s on average, and its splittings were typically a quarter off, and too large for tin(II)."}, "notes": ["The parameters are for atoms at rest. Velocities are for the γ ray of 23.87 keV. The splitting has the sign of eQVzz, for the excited level's tabulated quadrupole moment Q of −132 mb (Stone, IAEA, INDC(NDS)-0833, 2021).", "The isomer shift is against CaSnO₃ or SnO₂, from the density at the nucleus by a straight line that is fitted to the measured shifts of 27 sites. How well it ranks similar crystals hasn't been tested.", "Spin–orbit coupling is left out, which can move the gradients at and beside In and Sn. In our tests it moved some heavy elements' by next to nothing, and Bi's in Bi₂Se₃ by over half."], "structure": {"cell": {"a": 15.679, "b": 5.975, "c": 5.972, "beta": 101.68}, "sites": [["Sc", "4e", 0, 0.1168, 0.25], ["Sc", "8f", 0.1691, 0.3791, 0.5835], ["In", "4e", 0, 0.6123, 0.25], ["Sn", "8f", 0.1638, 0.1191, 0.0693]], "relaxed_in": "r²SCAN", "starting_structure": "a calculated one from the Alexandria database"}, "values": {"sites": {"Sn": {"isomer_shift_mm_per_s": 1.99, "quadrupole_splitting_mm_per_s": -1.37, "Vzz_1e21_V_per_m2": 16.2, "asymmetry": 0.37, "Vzz_axis": "at 53° to its shortest bond (to Sc)"}}}, "ground_state": {"method": "r²SCAN", "program": "dft", "energy_above_hull_meV_per_atom": 107, "magnetic_order": "none"}, "notes_on_the_results": {"notes": ["By Löwdin's projections, Sn's valence shell holds 1.45 s and 3.07 p electrons, of which the p orbital along the axis of Vzz holds 0.89 electrons, and the two across it 1.09 each on average. These counts move charge from anions to cations, so they compare only between sites with like neighbours, and to about 0.03 electron. In our tests an imbalance of under 0.2 electron followed the gradient poorly. In a few test crystals an s electron was worth about +3.6 mm/s of shift, and a p electron −0.4."]}, "run_times": {"this_property": ["r²SCAN single point with electric field gradients, 2 runs (12 atoms): 12 s (336 k-points) and 30 s (675 k-points) on 16 vCPUs.", "r²SCAN single point (12 atoms, 336 k-points): 17 s on 16 vCPUs (AMD EPYC).", "Together these used 16 vCPU-minutes."]}}